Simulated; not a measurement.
{"series": "Reduction of Ti(IV) with 3 × L, at a net charge of −2, to Ti(III), with a proton for each electron", "what_changes": "the ligand L", "about": "These values are gathered from the members' own records, and the series may have further members that aren't given here. A pair of members is compared in the methods that have both. The methods disagree on it if two put it in opposite orders, each by more than any stated margin, and it's otherwise too close to tell if one is within that margin. Signs are counted likewise. A percentage is null where the mean size is within the margin. Agreement between methods doesn't show that they're right.", "quantities": [{"quantity": "standard potential against the hydrogen electrode, in V, with 12 outer waters", "methods_and_checks": ["Single points in def2-TZVPD and SMD water, with any CCSD(T) in a local approximation (DLPNO) and near its basis limit, on B3LYP-D4's structures and vibrations of the lowest forms that a learned potential proposed, at 25 °C. Any CCSD(T) has ωB97M-V's outer waters. All methods share their arrangements, which scatter by about 6 kJ/mol a solute, so small differences between members may be chance. Against 76 potentials that were measured, or follow from measured constants, ωB97M-V's values with 12 outer waters were 0.20 V off on average (34% of their mean size), with a mean error of +0.12. The other methods' average misses were: PBE0-D3(BJ) 0.19, r²SCAN-D4 0.31, CCSD(T) 0.08 (on 12). Between like-charged cases that differ only in the ion or the ligand, the 104 changes were off by 35% of their measured mean size, and 96% of the 83 of 0.2 V or more had the right sign. Within one oxidation state, the 46 changes were off by 14% of their measured mean size, and 100% of the 35 of 0.2 V or more had the right sign. The check of ωB97M-V, whose marks were 0.3 V, 50% and 85%, was passed."], "members": [{"member": "chloride", "note": "[TiOCl₃(OH)]²⁻ + H₂O + H⁺ + e⁻ ⇌ [TiCl₃(OH)₂(H₂O)]²⁻.", "ωB97M-V": 0.26, "PBE0-D3(BJ)": -0.03, "r²SCAN-D4": -0.44}, {"member": "fluoride", "note": "[TiOF₃(OH)]²⁻ + H⁺ + e⁻ ⇌ [TiF₃(OH)₂]²⁻.", "ωB97M-V": -0.52, "PBE0-D3(BJ)": -0.63, "r²SCAN-D4": -1.16}], "agreement": {"margin": 0.05, "all methods": {"on_each_member's_sign": {"agree": 1, "disagree": 1}, "on_each_pair's_order": {"agree": 1, "disagree": 0}}, "PBE0-D3(BJ) against ωB97M-V": {"on_each_member's_sign": {"agree": 1, "disagree": 0, "too_close_to_tell": 1}, "on_each_pair's_order": {"agree": 1, "disagree": 0}, "mean_difference": -0.2, "mean_absolute_difference_as_percent_of_the_mean_size": 51.3, "mean_absolute_difference_in_changes_between_members_as_percent_of_their_mean_size": 23.1}, "r²SCAN-D4 against ωB97M-V": {"on_each_member's_sign": {"agree": 1, "disagree": 1}, "on_each_pair's_order": {"agree": 1, "disagree": 0}, "mean_difference": -0.67, "mean_absolute_difference_as_percent_of_the_mean_size": 171.8, "mean_absolute_difference_in_changes_between_members_as_percent_of_their_mean_size": 7.7}}}, {"quantity": "standard potential against the hydrogen electrode, in V, with no outer waters", "methods_and_checks": ["Single points in def2-TZVPD and SMD water, with any CCSD(T) in a local approximation (DLPNO) and near its basis limit, on B3LYP-D4's structures and vibrations of the lowest forms that a learned potential proposed, at 25 °C. Each species' form was chosen by ωB97M-V, allowing for outer waters, and so needn't be its lowest without them, or in another method. Against 76 potentials that were measured, or follow from measured constants, ωB97M-V's values with no outer waters were 0.47 V off on average (83% of their mean size), with a mean error of +0.43. The other methods' average misses were: PBE0-D3(BJ) 0.36, r²SCAN-D4 0.27, LC-ωPBE-D3(BJ) 0.44, CCSD(T) 0.29 (on 12). Between like-charged cases that differ only in the ion or the ligand, the 104 changes were off by 29% of their measured mean size, and 99% of the 83 of 0.2 V or more had the right sign. Within one oxidation state, the 46 changes were off by 18% of their measured mean size, and 100% of the 35 of 0.2 V or more had the right sign. The check of ωB97M-V, whose marks were 0.3 V, 50% and 85%, was missed."], "members": [{"member": "chloride", "note": "[TiOCl₃(OH)]²⁻ + H₂O + H⁺ + e⁻ ⇌ [TiCl₃(OH)₂(H₂O)]²⁻.", "ωB97M-V": -0.18, "PBE0-D3(BJ)": -0.39, "r²SCAN-D4": -0.78, "LC-ωPBE-D3(BJ)": -0.2}, {"member": "fluoride", "note": "[TiOF₃(OH)]²⁻ + H⁺ + e⁻ ⇌ [TiF₃(OH)₂]²⁻.", "ωB97M-V": -0.64, "PBE0-D3(BJ)": -0.78, "r²SCAN-D4": -1.28, "LC-ωPBE-D3(BJ)": -0.58}], "agreement": {"margin": 0.05, "all methods": {"on_each_member's_sign": {"agree": 2, "disagree": 0}, "on_each_pair's_order": {"agree": 1, "disagree": 0}}, "PBE0-D3(BJ) against ωB97M-V": {"on_each_member's_sign": {"agree": 2, "disagree": 0}, "on_each_pair's_order": {"agree": 1, "disagree": 0}, "mean_difference": -0.175, "mean_absolute_difference_as_percent_of_the_mean_size": 42.7, "mean_absolute_difference_in_changes_between_members_as_percent_of_their_mean_size": 15.2}, "r²SCAN-D4 against ωB97M-V": {"on_each_member's_sign": {"agree": 2, "disagree": 0}, "on_each_pair's_order": {"agree": 1, "disagree": 0}, "mean_difference": -0.62, "mean_absolute_difference_as_percent_of_the_mean_size": 151.2, "mean_absolute_difference_in_changes_between_members_as_percent_of_their_mean_size": 8.7}, "LC-ωPBE-D3(BJ) against ωB97M-V": {"on_each_member's_sign": {"agree": 2, "disagree": 0}, "on_each_pair's_order": {"agree": 1, "disagree": 0}, "mean_difference": 0.02, "mean_absolute_difference_as_percent_of_the_mean_size": 9.8, "mean_absolute_difference_in_changes_between_members_as_percent_of_their_mean_size": 17.4}}}]}